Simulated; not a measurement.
{"formula": "LaCr2Si2C", "space_group": "P4/mmm", "property": "orbital make-up of the electronic states", "method": {"name": "r²SCAN, with Löwdin's projections of the states", "program": "our DFT code", "known_error": "In our tests on 61 crystals, our DFT code and VASP agreed within 0.05 eV on a centre and 1 point on a share nine times in ten, but another choice of orbitals often changes a share by 10 to 60% of itself, and typically moves a centre by 0.1 eV, or by 0.3 for an early metal's d and 0.7 for a metal's p."}, "notes": ["Our DFT code projects the states on free atoms' orbitals, made orthogonal by Löwdin's method, and our own script averages over energy, so counts and shares are approximate.", "A shell's centre is the mean energy of the middle 80% of its filled states, over all its element's atoms, and its marks are the means around their 10% and 90% points. Its count includes its share of the bonds, so a formally empty shell has one too.", "Energies are from the Fermi level, and states are counted down to −12 eV, or −17 for La 5d, Cr 3d, Si 3p and C 2p. A shell may have gaps between its marks, so its centre is a mean and needn't be a level. Weight in a distant band can pull a mark far out, and the centre too.", "Densities of states are of both spins, and are converged to about 5%, except beside narrow peaks and in dips. Those at the Fermi level are averaged over about 0.1 eV, so beside a steep edge they take in its tail.", "The rest of the states lies in shells that aren't named, such as most elements' outer s, or in no orbital, as between the atoms. Most metals' empty p shells aren't projected on, so their neighbours' counts and shares take in part of that weight.", "The d shell of La is wide enough to take in part of the neighbours' states, so its weight in the filled states and at the Fermi level can be too high.", "The f shell of La is empty in the free atom, so its count is mixed in from other states, and its weight in the filled states and at the Fermi level depends much on the projection.", "The remaining notes are on the crystal's structure and ground state.", "r²SCAN puts the magnetic metals Cr, Fe and Co too low in energy beside many of their compounds, so one that has been made can seem unstable, most of all where that element is among its competing phases.", "r²SCAN can give a metal moments that are too large, or that the real one lacks, and can choose the wrong order."], "values": {"filled_shells": {"La 5d": {"electrons_per_atom": 2.3, "centre_eV": null, "lower_mark_eV": null, "upper_mark_eV": -0.6}, "La 4f": {"electrons_per_atom": 0.2, "centre_eV": -2.11, "lower_mark_eV": -6.0, "upper_mark_eV": -0.4}, "Cr 3d": {"electrons_per_atom": 5.1, "centre_eV": -2.63, "lower_mark_eV": -5.9, "upper_mark_eV": -0.8}, "Si 3p": {"electrons_per_atom": 2.8, "centre_eV": -3.38, "lower_mark_eV": null, "upper_mark_eV": -1.5}, "C 2p": {"electrons_per_atom": 3.2, "centre_eV": -4.18, "lower_mark_eV": -6.1, "upper_mark_eV": -2.4}}, "states_at_the_fermi_level_per_eV_per_atom": 0.45, "mean_states_per_eV_per_atom_in_ranges_from_the_fermi_level": {"−1.5 to 0 eV": 0.44, "−0.3 to 0 eV": 0.42, "0 to 0.3 eV": 0.47, "0 to 1.5 eV": 0.73}, "shares_at_the_fermi_level_percent": {"Cr 3d": 51, "La 5d": 21, "Si 3p": 13, "C 2p": 6, "La 4f": 3, "the rest": 6}, "states_at_the_fermi_level_per_eV_per_atom_of_its_element": {"La 5d": 0.56, "La 4f": 0.076, "Cr 3d": 0.69, "Si 3p": 0.18, "C 2p": 0.16}}, "structure": {"cell": {"a": 4.017, "c": 5.572}, "sites": [["La", "1a", 0, 0, 0], ["Cr", "2e", 0, 0.5, 0.5], ["Si", "2h", 0.5, 0.5, 0.2287], ["C", "1b", 0, 0, 0.5]], "relaxed_in": "r²SCAN", "starting_structure": "a calculated one from the Materials Project"}, "ground_state": {"method": "r²SCAN", "program": "our DFT code", "energy_above_hull_meV_per_atom": 26, "magnetic_order": "antiferromagnetic"}, "notes_on_the_results": {"notes": ["Part of La 5d lies far down, among the s bands, which pull its lower mark down to −9.1 eV, and can pull its centre too, which comes out at −3.46 eV, so neither is given as a value.", "Part of Si 3p lies far down, among the s bands, which pull its lower mark down to −7.6 eV, so that isn't given as a value.", "Within 1.5 eV of the Fermi level the density of states, per eV and atom and averaged over about 0.1 eV, is highest (1.01) at +1.25 eV. Within 1.5 eV of the Fermi level it is lowest (0.19) at −0.45 eV."]}, "run_times": {"this_property": ["Our DFT code, r²SCAN single point with density of states (12 atoms, 324 k-points, 1,536-point k-mesh for the density of states, spin-polarised): 21 s on 16 vCPUs (AMD EPYC)."]}}